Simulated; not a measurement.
{"formula": "TaNbCo2", "space_group": "P2_1/m", "property": "relaxed structure and formation energy", "method": {"name": "r²SCAN", "program": "dft", "known_error": "On magnetic metals in our tests, it missed measured formation enthalpies by 0.08 eV per atom and volumes by 2% on average. Its competing phases and elements may have used any of our builds. Put on one zero, their energies agreed within 0.13 meV per atom in nine of ten, but about one magnetic run in fifty ended in another state."}, "notes": ["A learned potential took the relaxation's first steps, and DFT finished it. No distortion of lower symmetry was looked for, except any that an order of spins or orbitals brings, so the crystal may be unstable against one.", "The values with spin–orbit coupling rest on a further run, with no atom moved and the spins started along c. All the others leave it out.", "The hull is built from a list of measured and predicted phases of these elements, in the same method. Most of those were relaxed by a learned potential and then loosely by DFT, which in a few left the potential's cell as it was.", "In our tests the cohesive energies of 22 transition metals missed by 0.4 eV per atom on average, and a compound carries its elements' errors in proportion.", "The states at the Fermi level are averaged over about 0.1 eV.", "A label such as Co1 counts that element's sites, in the structure's order.", "The formation energy is relative to bcc Ta, bcc Nb and ferromagnetic fcc Co (lower in r²SCAN than its usual form).", "Our list of phases has no other structure of this formula, so none was compared.", "r²SCAN puts the magnetic metals Cr, Fe and Co too low in energy beside many of their compounds, so one that has been made can seem unstable, most of all where that element is among its competing phases. In our tests, the formation energies of CoSb, Co₂P, Zr₂Co, HfCo₂, FeGe, FeSi and Cr₃Si lay about 0.1 to 0.2 eV per atom above measured ones, but those of Pt's alloys with Cr or Fe (CrPt₃, FePt, FePt₃ and Fe₃Pt) lay about as far below.", "r²SCAN can give a metal moments that are too large, or that the real one lacks, and can choose the wrong order."], "structure": {"cell": {"a": 4.979, "b": 4.039, "c": 5.952, "beta": 107.4}, "sites": [["Ta", "2e", 0.2159, 0.25, 0.4297], ["Nb", "2e", 0.2136, 0.25, 0.9277], ["Co", "2e", 0.6759, 0.25, 0.295], ["Co", "2e", 0.6752, 0.25, 0.7929]], "relaxed_in": "r²SCAN", "before_relaxation": {"source": "a calculated one from the Alexandria database", "space_group": "P2_1/m", "cell": {"a": 5.007, "b": 3.974, "c": 6.106, "beta": 107.82}, "sites": [["Ta", "2e", 0.217, 0.25, 0.4299], ["Nb", "2e", 0.2163, 0.25, 0.9282], ["Co", "2e", 0.6767, 0.25, 0.2969], ["Co", "2e", 0.6774, 0.25, 0.7919]]}}, "values": {"formation_energy_eV_per_atom": -0.1, "energy_above_hull_meV_per_atom": 67, "cohesive_energy_eV_per_atom": 6.06, "band_gap_eV": 0.0, "states_at_fermi_level_per_eV_per_atom": 0.41, "unenhanced_sommerfeld_coefficient_mJ_per_K2_per_mol_of_atoms": 0.96, "density_g_per_cm3": 11.39, "volume_Å3_per_atom": 14.28, "magnetic_order": "antiferromagnetic", "kind_of_order_is_decided_in_this_method": true, "net_moment_μB_per_formula_unit": 0.0, "formation_energy_with_spin_orbit_eV_per_atom": -0.106, "band_gap_with_spin_orbit_eV": 0.0, "states_at_fermi_level_with_spin_orbit_per_eV_per_atom": 0.41, "dimensions_of_bonding": 3, "is_polar": false, "nearest_neighbours_Å": {"Ta–Co": 2.55, "Nb–Co": 2.56}, "neighbours": {"Ta": "7 Co at 2.55 to 2.64 Å, 4 Nb (1 at 2.97, 1 at 2.98 and 2 at 3.23 Å) and 2 Ta at 3.24 Å", "Nb": "7 Co at 2.56 to 2.66 Å, 4 Ta (1 at 2.97, 1 at 2.98 and 2 at 3.23 Å) and 2 Nb at 3.23 Å", "Co1": "4 Ta (2 at 2.55, 1 at 2.57 and 1 at 2.64 Å), 3 Nb (2 at 2.56 and 1 at 2.66 Å) and 4 Co (2 at 2.62, 1 at 2.96 and 1 at 2.99 Å)", "Co2": "4 Nb (1 at 2.56, 2 at 2.57 and 1 at 2.65 Å), 3 Ta (2 at 2.56 and 1 at 2.64 Å) and 4 Co (2 at 2.62, 1 at 2.96 and 1 at 2.99 Å)"}, "lowest_mixture_of_other_formulas": [{"formula": "NbCo", "space_group": "Pm-3m", "share_of_atoms": 0.5, "formation_energy_eV_per_atom": -0.127, "structure_is_from": "the Materials Project"}, {"formula": "TaCo", "space_group": "Pm-3m", "share_of_atoms": 0.5, "formation_energy_eV_per_atom": -0.207, "structure_is_from": "the Materials Project"}], "energy_above_that_mixture_meV_per_atom": 67}, "run_times": {"relaxation_and_ground_state": ["The learned potential PET-OMat, first guess at the structure, which DFT may not use (8 atoms): 6 s on 4 vCPUs (AMD EPYC).", "r²SCAN single point, 14 runs (8 atoms): from 23 s (294 k-points, light settings) to 2.0 min (294 k-points, spin-polarised, light settings) on 4 vCPUs (Intel Xeon), summing to 13 min.", "r²SCAN single point, 24 runs: from 13 s (8 atoms, 756 k-points) to 2.5 min (16 atoms, 144 k-points, spin-polarised, light settings) on 16 vCPUs (Intel Xeon), summing to 17 min.", "r²SCAN relaxation, 6 runs (8 atoms): from 13 s (336 k-points, 6 steps) to 83 s (756 k-points, spin-polarised, 5 steps) on 16 vCPUs (Intel Xeon), summing to 4.2 min.", "r²SCAN single point, 3 runs (8 atoms, spin-polarised): from 76 s (294 k-points, light settings) to 6.7 min (80 k-points) on 4 vCPUs (Intel Xeon), summing to 11 min.", "r²SCAN single point with band energies (8 atoms, 756 k-points, bands at 536 k-points, spin-polarised): 99 s on 16 vCPUs (Intel Xeon).", "r²SCAN single point with density of states (8 atoms, 160 k-points, 1,280-point k-mesh for the density of states, spin-polarised): 41 s on 16 vCPUs (Intel Xeon).", "r²SCAN+SOC single point with density of states (8 atoms, 160 k-points, 1,280-point k-mesh for the density of states): 1.8 min on 16 vCPUs (Intel Xeon).", "Together these used 8.5 vCPU-hours."]}}